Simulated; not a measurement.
{"formula": "Li2BaIrBr8", "space_group": "P2/m", "property": "magnetic ground state among collinear orders", "method": {"name": "r²SCAN+rVV10", "program": "The DFT code, and the DFT code for spin–orbit coupling, in r²SCAN's locally collinear form", "known_error": "On oxides and halides that come out as metals without a U in our tests, it told rightly whether a magnet has a net moment or is an antiferromagnet in 25 of 44, and gave moments to 32 of 38 that have no magnetic order. Its competing phases and elements may have used any of our builds. Put on one zero, their energies agreed within 0.13 meV per atom in nine of ten, but about one magnetic run in fifty ended in another state."}, "notes": ["The moments are spins alone, and a site's is that within a sphere whose radius is about 0.4 of its atom's shortest bond. That holds only a third to three quarters of a 4d or 5d ion's spin.", "A label such as Br2 counts that element's sites, in the structure's order.", "The values with spin–orbit coupling rest on a further run, with no atom moved and the spins started along c. All the others leave it out.", "The ground state's two gaps alone don't show whether spin–orbit coupling has inverted the bands.", "Without a U, r²SCAN+rVV10 can turn an insulating oxide or halide with moments into a metal.", "The magnetic orders were compared without spin–orbit coupling, which is strong on Ir, and can change which is lowest.", "r²SCAN+rVV10 can give a metal moments that are too large, or that the real one lacks, and can choose the wrong order."], "caution": "Some of these results are doubtful; see the notes after them.", "structure": {"cell": {"a": 6.18, "b": 8.857, "c": 6.479, "beta": 110.33}, "sites": [["Li", "2i", 0, 0.2321, 0], ["Ba", "1c", 0, 0, 0.5], ["Ir", "1f", 0, 0.5, 0.5], ["Br", "2m", 0.2933, 0, 0.1782], ["Br", "2n", 0.2352, 0.5, 0.2652], ["Br", "4o", 0.2489, 0.3032, 0.7449]], "relaxed_in": "r²SCAN+rVV10", "starting_structure": "a calculated one from the Alexandria database"}, "values": {"magnetic_order": "antiferromagnetic", "kind_of_order_is_decided_in_this_method": true, "net_moment_μB_per_formula_unit": 0.0, "site_moments_μB": {"Ir": [0.4, -0.4], "Br2": [0.06, -0.06]}, "with_spin_orbit": {"sizes_of_spin_moments_μB": {"Ir": 0.05}}, "without_it_on_the_same_k_points": {"sizes_of_spin_moments_μB": {"Ir": 0.4}}, "list_of_orders": [{"order": "spins opposed in all of the Ir–Ir pairs at 6.16 Å, none at 6.47 Å and none at 8.86 Å", "energy_meV_per_magnetic_atom": -7.2}, {"order": "spins opposed in none of the Ir–Ir pairs at 6.16 Å, all at 6.47 Å and all at 8.86 Å", "energy_meV_per_magnetic_atom": -5.7}, {"order": "spins opposed in none of the Ir–Ir pairs at 6.16 Å, all at 6.47 Å and none at 8.86 Å", "energy_meV_per_magnetic_atom": -5.2}, {"order": "spins opposed in all of the Ir–Ir pairs at 6.16 Å, none at 6.47 Å and all at 8.86 Å", "energy_meV_per_magnetic_atom": -5.0}, {"order": "the ground state's order (spins opposed in all of the Ir–Ir pairs at 6.16 Å, all at 6.47 Å and all at 8.86 Å)", "energy_meV_per_magnetic_atom": -3.8}, {"order": "parallel spins (0.2 μB on Ir)", "energy_meV_per_magnetic_atom": 0}]}, "ground_state": {"method": "r²SCAN+rVV10", "program": "The DFT code, and the DFT code for spin–orbit coupling, in r²SCAN's locally collinear form", "energy_above_hull_meV_per_atom": 83}, "notes_on_the_results": {"notes": ["By their coarse meshes of k-points, the list's energies can be several meV off.", "Spins are opposed in all of the Ir–Ir pairs at 6.18 Å and in all at 6.48 Å. The spins form alternating (1 1 −1) layers, 4.5 Å apart.", "This is the lowest state found from 13 collinear starts. The list's distances and energies, per Ir, are from rougher runs with fewer k-points, on the structure relaxed from parallel spins. With the two compared states relaxed and with the full k-points, this state lies 9.2 meV per Ir below parallel spins. The order that is lowest in the list ends 4.2 meV per Ir above this one. The list leaves out further states, from −1.7 up.", "The run with the coupling has a gap of 0.22 eV, and the ground state has none without it, where one under 0.05 eV counts as none. The spins' common axis was held where it started, and another may be lower in energy.", "With spin–orbit coupling, Ir's spin density can point many ways within each atom, and r²SCAN has no unique form for that. The run with it takes the locally collinear form, which follows the spin's direction at each point. The gap and Ir's spin can depend strongly on that choice, and on the code. The projected form, which is the DFT code's default and takes only the spin along one axis, tends to give narrower gaps, and the multicollinear form wider ones. None is known to be the most accurate.", "The integral of the spin density's size, whatever its direction, is 0.92 μB per formula unit with the coupling and 0.80 without it."]}}